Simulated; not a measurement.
{"material": "amorphous Zr₀.₆La₀.₄O₁.₈ on Si₃Ge", "family": "amorphous insulators on silicon, germanium and other cubic channels", "design": {"channel": "Si3Ge", "host": "Zr", "guest": "La", "share": 0.4, "nitrogen": 0}, "what": "one periodic stack of amorphous Zr₀.₆La₀.₄O₁.₈ and Si₃Ge(001), with two interfaces", "formula": "La16Zr24Ge24O88Si64", "method": "A stack is periodic, with two abrupt interfaces on Si₃Ge(001), and has no native oxide, interlayer, hydrogen or fixed charge. The insulator has just enough extra anions to take the electrons of the faces' cut bonds. The channel is an unstrained, ordered cell of eight atoms, and not a random alloy. The insulator was melted and quenched between the faces by the learned potential PET-MAD, with every mass set to 25 u, under restraints that keep the channel whole, its back bonds free of anions, the anions apart and the film unpolarised. Then r²SCAN relaxed it for up to about eight steps at one k-point, with the channel's inner planes held, and lined up the two sides by the potentials at their atoms. The insulator's edges are medians over 6 cells of the glass alone, which PET-MAD quenched and r²SCAN relaxed. They are from PBE0 with 1/ε∞ of exact exchange, in one snapshot of PET-MAD's zero-point and 300 K vibrations. The channel's edges are HSE06's at r²SCAN's lattice, with the valence edge raised as spin–orbit coupling raises r²SCAN's. The code is our DFT code, but for the channel's lattice and spin–orbit shift and the glass's ε∞, which are VASP's.", "check_against_measurements": {"summary": "This method failed its check, against internal photoemission from one group on 12 channels and photoemission from seven groups on silicon. Between channels, a change in the insulator's conduction edge over the channel's valence edge was 0.68 eV off (root mean square), where 0.5 was allowed and predicting no change gives 0.70. A change of insulator was 0.69 eV off for electrons, against 0.64, and 0.87 for holes, against 0.92. Without silica, both were about twice as far off as predicting no change. Against internal photoemission, the conduction edges of insulators other than silica lay 0.5 eV too low on silicon, on average, and 0.5 eV too high on germanium. Barriers for holes were 0.7 eV too high on average, and Al₂O₃'s and HfO₂'s on silicon 0.9 to 2.3 eV too high. Nine of the alloy channels weren't compared, SiGe among them. The channel's gap, which the barrier for electrons subtracts, is unchecked, as are the density, the permittivity and the bonds.", "properties": {}}, "caveats": ["The potential feels no long-range field, and it sets where the ions near the interface end up, and so the interface's dipole. Melting eight pairs again in r²SCAN moved their mean barriers by up to 0.7 eV, and the standard errors leave that out.", "A stack has a gap if r²SCAN gives it over 0.3 eV at its one k-point. The others are averaged in, and the mean is unsound if they are the majority.", "By our own rule, a cell is partly crystallised if its cations' strongest Bragg peak is over half a perfect crystal's. Glassy ones have 0.15 to 0.4 of it, and some lie between.", "The hybrid's gaps of these glasses can miss those of real films by about 2 eV either way. Silica's is 9.9 eV against a measured 8.9 (Afanas'ev and Stesmans, 2000)."], "against_photoemission": "This very pair wasn't compared. In the check's ZrO₂ on Si, the insulator's conduction edge over the channel's valence edge is 0.57 eV below the median of 3 series of measurements (whose values span 1.0 eV), and the barrier for holes is 0.30 eV above the median of 3 series of measurements (whose values span 0.6 eV). This design may miss by another amount.", "this_stack": {"electron_barrier_ev": null, "hole_barrier_ev": null, "r2scan_gap_at_one_k_point_ev": 1.078}, "mean_of_all_stacks": {"electron_barrier_ev": null, "hole_barrier_ev": null, "percent_with_a_gap": 100.0}, "partly_crystallised": false, "strongest_bragg_peak_of_the_cations": 0.338, "mean_atom_of_the_channel_faces": {"bonds_to_insulator_anions": 2.0, "bonds_to_insulator_cations": 0.0, "bonds_along_the_face": 0.0, "share_with_under_four_bonds": 0.0}, "largest_force_left_ev_angstrom": 0.069, "quench_ps": 13.8, "structure_from_learned_potential": {"lattice_angstrom": [[10.99, 0.0, 0.0], [0.0, 10.99, 0.0], [0.0, 0.0, 30.977]], "sites_fractional": [["Si", 0.0352, 0.022, 0.4525], ["Si", 0.2452, 0.229, 0.4519], ["Si", 0.9809, 0.4796, 0.4436], ["Si", 0.2718, 0.7695, 0.4411], ["Si", 0.4947, 0.9602, 0.4561], ["Si", 0.7801, 0.2673, 0.4422], ["Si", 0.5259, 0.511, 0.441], ["Si", 0.7427, 0.7081, 0.4435], ["Ge", 0.1329, 0.3672, 0.4038], ["Si", 0.3894, 0.1181, 0.4089], ["Ge", 0.1273, 0.8823, 0.4013], ["Si", 0.3848, 0.6276, 0.3997], ["Ge", 0.6328, 0.3686, 0.3985], ["Si", 0.8906, 0.1216, 0.4036], ["Ge", 0.6317, 0.8655, 0.4052], ["Si", 0.8823, 0.6182, 0.397], ["Si", 0.0033, 0.249, 0.3561], ["Ge", 0.2584, 0.0065, 0.3568], ["Si", 0.0031, 0.7531, 0.3557], ["Ge", 0.2527, 0.5005, 0.3567], ["Si", 0.4986, 0.2446, 0.3576], ["Ge", 0.7554, 0.0007, 0.3585], ["Si", 0.5039, 0.7523, 0.3551], ["Ge", 0.7517, 0.4998, 0.3526], ["Si", 0.1236, 0.1264, 0.3104], ["Si", 0.3764, 0.3736, 0.3104], ["Si", 0.1236, 0.6264, 0.3104], ["Si", 0.3764, 0.8736, 0.3104], ["Si", 0.6236, 0.1264, 0.3104], ["Si", 0.8764, 0.3736, 0.3104], ["Si", 0.6236, 0.6264, 0.3104], ["Si", 0.8764, 0.8736, 0.3104], ["Si", 0.9986, 0.0014, 0.2671], ["Si", 0.2514, 0.2486, 0.2671], ["Si", 0.9986, 0.5014, 0.2671], ["Si", 0.2514, 0.7486, 0.2671], ["Si", 0.4986, 0.0014, 0.2671], ["Si", 0.7514, 0.2486, 0.2671], ["Si", 0.4986, 0.5014, 0.2671], ["Si", 0.7514, 0.7486, 0.2671], ["Ge", 0.1236, 0.3736, 0.2227], ["Si", 0.3764, 0.1264, 0.2227], ["Ge", 0.1236, 0.8736, 0.2227], ["Si", 0.3764, 0.6264, 0.2227], ["Ge", 0.6236, 0.3736, 0.2227], ["Si", 0.8764, 0.1264, 0.2227], ["Ge", 0.6236, 0.8736, 0.2227], ["Si", 0.8764, 0.6264, 0.2227], ["Si", 0.9986, 0.2486, 0.1774], ["Ge", 0.2514, 0.0014, 0.1774], ["Si", 0.9986, 0.7486, 0.1774], ["Ge", 0.2514, 0.5014, 0.1774], ["Si", 0.4986, 0.2486, 0.1774], ["Ge", 0.7514, 0.0014, 0.1774], ["Si", 0.4986, 0.7486, 0.1774], ["Ge", 0.7514, 0.5014, 0.1774], ["Si", 0.1236, 0.1264, 0.133], ["Si", 0.3764, 0.3736, 0.133], ["Si", 0.1236, 0.6264, 0.133], ["Si", 0.3764, 0.8736, 0.133], ["Si", 0.6236, 0.1264, 0.133], ["Si", 0.8764, 0.3736, 0.133], ["Si", 0.6236, 0.6264, 0.133], ["Si", 0.8764, 0.8736, 0.133], ["Si", 0.9998, 0.0021, 0.09], ["Si", 0.2552, 0.2438, 0.0895], ["Si", 0.9972, 0.5032, 0.0881], ["Si", 0.2491, 0.7509, 0.0879], ["Si", 0.4965, 0.0021, 0.0878], ["Si", 0.7494, 0.2525, 0.0894], ["Si", 0.4968, 0.5038, 0.092], ["Si", 0.7534, 0.7486, 0.0884], ["Ge", 0.127, 0.3712, 0.0479], ["Si", 0.3757, 0.1247, 0.0407], ["Ge", 0.1159, 0.8723, 0.0434], ["Si", 0.3843, 0.6297, 0.0461], ["Ge", 0.6156, 0.378, 0.0474], ["Si", 0.8882, 0.1408, 0.0469], ["Ge", 0.6223, 0.8738, 0.0446], ["Si", 0.8833, 0.6336, 0.0412], ["Si", 0.0259, 0.2419, 0.9988], ["Ge", 0.2233, 0.0127, 0.996], ["Si", 0.9783, 0.7776, 0.9924], ["Ge", 0.2664, 0.488, 0.0047], ["Si", 0.4783, 0.2766, 0.0006], ["Ge", 0.7717, 0.001, 0.0065], ["Si", 0.5154, 0.7334, 0.9983], ["Ge", 0.7285, 0.5218, 0.0031], ["O", 0.1286, 0.106, 0.8296], ["Zr", 0.4465, 0.0644, 0.8627], ["O", 0.9029, 0.0005, 0.6591], ["Zr", 0.2822, 0.8912, 0.6324], ["Zr", 0.2049, 0.2211, 0.7863], ["La", 0.2154, 0.5583, 0.6226], ["La", 0.7795, 0.2681, 0.7241], ["O", 0.8645, 0.1364, 0.8696], ["O", 0.0686, 0.1715, 0.6588], ["O", 0.023, 0.5318, 0.4904], ["Zr", 0.9912, 0.49, 0.8154], ["O", 0.9336, 0.2127, 0.552], ["O", 0.5902, 0.3398, 0.6979], ["O", 0.435, 0.8772, 0.7701], ["O", 0.5521, 0.4829, 0.7827], ["La", 0.7935, 0.0192, 0.815], ["La", 0.3765, 0.7258, 0.536], ["Zr", 0.4156, 0.3977, 0.6994], ["O", 0.9665, 0.3913, 0.8679], ["O", 0.2187, 0.9425, 0.9452], ["O", 0.4094, 0.372, 0.8404], ["O", 0.9803, 0.3181, 0.957], ["O", 0.6097, 0.9602, 0.8542], ["Zr", 0.7615, 0.9449, 0.6894], ["O", 0.5494, 0.9659, 0.5052], ["O", 0.7083, 0.8512, 0.6333], ["O", 0.6791, 0.7931, 0.7898], ["O", 0.378, 0.8884, 0.8605], ["O", 0.9997, 0.9503, 0.4959], ["O", 0.347, 0.7121, 0.6552], ["Zr", 0.6116, 0.9252, 0.5673], ["O", 0.8109, 0.6777, 0.9107], ["O", 0.1967, 0.5493, 0.9585], ["La", 0.2654, 0.7556, 0.9144], ["La", 0.0016, 0.0474, 0.595], ["O", 0.2301, 0.0578, 0.6079], ["O", 0.1079, 0.1287, 0.9799], ["O", 0.3835, 0.6623, 0.819], ["O", 0.2933, 0.5391, 0.5521], ["O", 0.6362, 0.6045, 0.4632], ["O", 0.5628, 0.2194, 0.8727], ["Zr", 0.8626, 0.4502, 0.6164], ["Zr", 0.7126, 0.5941, 0.5334], ["O", 0.9465, 0.8524, 0.5836], ["La", 0.0147, 0.7464, 0.5222], ["O", 0.9182, 0.4021, 0.6801], ["O", 0.0309, 0.9046, 0.7544], ["O", 0.4475, 0.7956, 0.9588], ["Zr", 0.5217, 0.7961, 0.8251], ["Zr", 0.2315, 0.2262, 0.6376], ["La", 0.0875, 0.3563, 0.5327], ["O", 0.0351, 0.5862, 0.7411], ["O", 0.3523, 0.1412, 0.9071], ["O", 0.6333, 0.075, 0.6917], ["O", 0.8767, 0.8966, 0.8742], ["O", 0.1334, 0.132, 0.4658], ["O", 0.5507, 0.2837, 0.5615], ["O", 0.2236, 0.3459, 0.9009], ["O", 0.2226, 0.7761, 0.5827], ["Zr", 0.9623, 0.7311, 0.8776], ["Zr", 0.0572, 0.415, 0.7191], ["O", 0.2126, 0.7218, 0.486], ["O", 0.854, 0.779, 0.7033], ["Zr", 0.3626, 0.4997, 0.7941], ["O", 0.0987, 0.5915, 0.8748], ["O", 0.3909, 0.9237, 0.686], ["O", 0.0367, 0.7454, 0.9464], ["Zr", 0.0407, 0.0561, 0.7124], ["O", 0.8634, 0.6299, 0.5737], ["La", 0.0584, 0.0479, 0.8947], ["Zr", 0.6559, 0.5561, 0.9044], ["Zr", 0.0869, 0.4412, 0.9143], ["La", 0.4439, 0.0802, 0.7343], ["O", 0.2061, 0.3929, 0.6792], ["O", 0.4953, 0.4846, 0.9164], ["O", 0.7519, 0.454, 0.9521], ["O", 0.0362, 0.445, 0.5962], ["O", 0.8541, 0.0637, 0.7374], ["O", 0.3639, 0.3646, 0.9832], ["Zr", 0.0583, 0.7585, 0.714], ["Zr", 0.4092, 0.3228, 0.9074], ["O", 0.779, 0.4275, 0.5506], ["O", 0.1168, 0.8498, 0.8666], ["O", 0.6387, 0.7502, 0.5574], ["O", 0.3571, 0.3054, 0.7552], ["O", 0.5455, 0.2499, 0.9559], ["O", 0.7012, 0.0802, 0.5805], ["La", 0.704, 0.8627, 0.9173], ["O", 0.0487, 0.2393, 0.7454], ["O", 0.8745, 0.4216, 0.7711], ["O", 0.127, 0.9061, 0.673], ["O", 0.8797, 0.3733, 0.4573], ["O", 0.6266, 0.6433, 0.9797], ["O", 0.4527, 0.8934, 0.5929], ["O", 0.6662, 0.2036, 0.7858], ["O", 0.1626, 0.4188, 0.7915], ["La", 0.7446, 0.6363, 0.7504], ["O", 0.766, 0.2947, 0.6203], ["O", 0.7322, 0.0582, 0.9552], ["O", 0.7027, 0.4267, 0.8617], ["O", 0.5731, 0.6978, 0.7074], ["O", 0.0317, 0.6738, 0.653], ["O", 0.3663, 0.1087, 0.808], ["O", 0.4302, 0.4706, 0.6397], ["La", 0.5757, 0.2134, 0.6329], ["O", 0.586, 0.7122, 0.8788], ["Zr", 0.3967, 0.7548, 0.719], ["Zr", 0.5919, 0.339, 0.8206], ["La", 0.2182, 0.9068, 0.7996], ["O", 0.7213, 0.2144, 0.4861], ["O", 0.2631, 0.3213, 0.5847], ["La", 0.7576, 0.2524, 0.9168], ["O", 0.3643, 0.5543, 0.7305], ["O", 0.8679, 0.877, 0.9836], ["O", 0.3817, 0.8595, 0.4626], ["O", 0.2823, 0.2926, 0.4977], ["O", 0.8091, 0.7219, 0.4906], ["O", 0.2158, 0.0783, 0.742], ["O", 0.9091, 0.6522, 0.8209], ["La", 0.5594, 0.6483, 0.6335], ["Zr", 0.8729, 0.7423, 0.6285], ["O", 0.7626, 0.5856, 0.646], ["Zr", 0.7496, 0.2425, 0.549], ["Zr", 0.4157, 0.3972, 0.5419], ["O", 0.5425, 0.5449, 0.5562], ["O", 0.2232, 0.7587, 0.7432], ["O", 0.4633, 0.4483, 0.4817], ["O", 0.386, 0.2127, 0.6713]]}, "structure_after_r2scan": {"lattice_angstrom": [[10.99, 0.0, 0.0], [0.0, 10.99, 0.0], [0.0, 0.0, 30.977]], "sites_fractional": [["Si", 0.0301, 0.0204, 0.4494], ["Si", 0.2369, 0.23, 0.4499], ["Si", 0.976, 0.4814, 0.4417], ["Si", 0.2663, 0.7709, 0.4393], ["Si", 0.4884, 0.9618, 0.455], ["Si", 0.7757, 0.2686, 0.441], ["Si", 0.5177, 0.5127, 0.4397], ["Si", 0.7367, 0.7078, 0.4424], ["Ge", 0.1284, 0.369, 0.4026], ["Si", 0.3865, 0.1206, 0.4092], ["Ge", 0.1247, 0.8826, 0.3991], ["Si", 0.3799, 0.6291, 0.3985], ["Ge", 0.6275, 0.37, 0.3983], ["Si", 0.8859, 0.1225, 0.4028], ["Ge", 0.6278, 0.8674, 0.4053], ["Si", 0.8781, 0.6203, 0.3961], ["Si", 0.0012, 0.2484, 0.3554], ["Ge", 0.259, 0.0077, 0.356], ["Si", 0.0016, 0.7524, 0.3547], ["Ge", 0.251, 0.5, 0.3558], ["Si", 0.4969, 0.244, 0.3568], ["Ge", 0.7534, 1.0, 0.3578], ["Si", 0.5028, 0.7523, 0.3547], ["Ge", 0.7495, 0.4987, 0.3522], ["Si", 0.1236, 0.1264, 0.3104], ["Si", 0.3764, 0.3736, 0.3104], ["Si", 0.1236, 0.6264, 0.3104], ["Si", 0.3764, 0.8736, 0.3104], ["Si", 0.6236, 0.1264, 0.3104], ["Si", 0.8764, 0.3736, 0.3104], ["Si", 0.6236, 0.6264, 0.3104], ["Si", 0.8764, 0.8736, 0.3104], ["Si", 0.9986, 0.0014, 0.2671], ["Si", 0.2514, 0.2486, 0.2671], ["Si", 0.9986, 0.5014, 0.2671], ["Si", 0.2514, 0.7486, 0.2671], ["Si", 0.4986, 0.0014, 0.2671], ["Si", 0.7514, 0.2486, 0.2671], ["Si", 0.4986, 0.5014, 0.2671], ["Si", 0.7514, 0.7486, 0.2671], ["Ge", 0.1236, 0.3736, 0.2227], ["Si", 0.3764, 0.1264, 0.2227], ["Ge", 0.1236, 0.8736, 0.2227], ["Si", 0.3764, 0.6264, 0.2227], ["Ge", 0.6236, 0.3736, 0.2227], ["Si", 0.8764, 0.1264, 0.2227], ["Ge", 0.6236, 0.8736, 0.2227], ["Si", 0.8764, 0.6264, 0.2227], ["Si", 0.9986, 0.2486, 0.1774], ["Ge", 0.2514, 0.0014, 0.1774], ["Si", 0.9986, 0.7486, 0.1774], ["Ge", 0.2514, 0.5014, 0.1774], ["Si", 0.4986, 0.2486, 0.1774], ["Ge", 0.7514, 0.0014, 0.1774], ["Si", 0.4986, 0.7486, 0.1774], ["Ge", 0.7514, 0.5014, 0.1774], ["Si", 0.1236, 0.1264, 0.133], ["Si", 0.3764, 0.3736, 0.133], ["Si", 0.1236, 0.6264, 0.133], ["Si", 0.3764, 0.8736, 0.133], ["Si", 0.6236, 0.1264, 0.133], ["Si", 0.8764, 0.3736, 0.133], ["Si", 0.6236, 0.6264, 0.133], ["Si", 0.8764, 0.8736, 0.133], ["Si", 0.9985, 0.0018, 0.0899], ["Si", 0.2521, 0.2458, 0.0891], ["Si", 0.9953, 0.5038, 0.0879], ["Si", 0.2467, 0.7521, 0.088], ["Si", 0.4951, 0.0023, 0.0874], ["Si", 0.7467, 0.2538, 0.0894], ["Si", 0.4956, 0.5044, 0.0913], ["Si", 0.7507, 0.7499, 0.088], ["Ge", 0.1213, 0.3705, 0.0467], ["Si", 0.3707, 0.1244, 0.0402], ["Ge", 0.112, 0.8706, 0.0426], ["Si", 0.3779, 0.6292, 0.0456], ["Ge", 0.6121, 0.3764, 0.0461], ["Si", 0.8817, 0.1381, 0.0471], ["Ge", 0.6182, 0.8724, 0.0433], ["Si", 0.8773, 0.632, 0.0403], ["Si", 0.017, 0.2378, 0.9989], ["Ge", 0.2155, 0.0137, 0.9954], ["Si", 0.9708, 0.7763, 0.9919], ["Ge", 0.2599, 0.4889, 0.0037], ["Si", 0.471, 0.2765, 0.9999], ["Ge", 0.768, 0.9993, 0.0054], ["Si", 0.5086, 0.7316, 0.9974], ["Ge", 0.7222, 0.5208, 0.0017], ["O", 0.1098, 0.1047, 0.8289], ["Zr", 0.4263, 0.0673, 0.8623], ["O", 0.8822, 0.9994, 0.6588], ["Zr", 0.262, 0.8951, 0.6309], ["Zr", 0.1846, 0.2217, 0.7857], ["La", 0.1948, 0.561, 0.6213], ["La", 0.7562, 0.2691, 0.7234], ["O", 0.8476, 0.1328, 0.8685], ["O", 0.0482, 0.1725, 0.6576], ["O", 0.0174, 0.5347, 0.4884], ["Zr", 0.9693, 0.4838, 0.818], ["O", 0.9167, 0.215, 0.5507], ["O", 0.567, 0.3455, 0.6975], ["O", 0.4168, 0.879, 0.7686], ["O", 0.532, 0.4898, 0.7844], ["La", 0.7731, 0.0159, 0.8136], ["La", 0.3631, 0.7302, 0.5359], ["Zr", 0.3916, 0.4014, 0.699], ["O", 0.9489, 0.3839, 0.8702], ["O", 0.2113, 0.9401, 0.9451], ["O", 0.3878, 0.3742, 0.84], ["O", 0.9663, 0.3122, 0.9573], ["O", 0.5894, 0.9611, 0.8544], ["Zr", 0.7396, 0.948, 0.6891], ["O", 0.5393, 0.9689, 0.5043], ["O", 0.6864, 0.8568, 0.6315], ["O", 0.662, 0.8068, 0.7878], ["O", 0.3599, 0.8901, 0.8595], ["O", 0.9933, 0.9466, 0.4921], ["O", 0.3279, 0.7149, 0.6534], ["Zr", 0.5958, 0.9275, 0.5685], ["O", 0.7946, 0.6804, 0.9118], ["O", 0.1899, 0.5509, 0.9574], ["La", 0.2521, 0.7562, 0.9137], ["La", 0.9801, 0.051, 0.595], ["O", 0.2105, 0.0622, 0.6066], ["O", 0.0991, 0.1265, 0.9788], ["O", 0.3605, 0.6679, 0.819], ["O", 0.2777, 0.5436, 0.5513], ["O", 0.6294, 0.6043, 0.461], ["O", 0.5433, 0.2214, 0.8719], ["Zr", 0.8464, 0.4537, 0.6159], ["Zr", 0.6992, 0.5988, 0.5327], ["O", 0.9243, 0.8572, 0.5815], ["La", 0.0073, 0.7487, 0.5228], ["O", 0.8984, 0.4059, 0.6793], ["O", 0.0093, 0.9064, 0.7533], ["O", 0.4466, 0.7932, 0.9562], ["Zr", 0.5029, 0.8005, 0.8243], ["Zr", 0.21, 0.2311, 0.6362], ["La", 0.0703, 0.3567, 0.5308], ["O", 0.0094, 0.5926, 0.7391], ["O", 0.3349, 0.144, 0.9071], ["O", 0.6141, 0.082, 0.6896], ["O", 0.8569, 0.8934, 0.8721], ["O", 0.1278, 0.1303, 0.4629], ["O", 0.534, 0.2895, 0.5598], ["O", 0.208, 0.3497, 0.9019], ["O", 0.2007, 0.7801, 0.5804], ["Zr", 0.9436, 0.7296, 0.8774], ["Zr", 0.0341, 0.4189, 0.72], ["O", 0.2037, 0.7258, 0.4839], ["O", 0.8319, 0.7804, 0.7016], ["Zr", 0.343, 0.5048, 0.7945], ["O", 0.076, 0.586, 0.8737], ["O", 0.3711, 0.9266, 0.6843], ["O", 0.026, 0.7407, 0.9454], ["Zr", 0.0215, 0.0585, 0.7117], ["O", 0.8497, 0.6333, 0.5725], ["La", 0.0361, 0.0445, 0.8937], ["Zr", 0.6428, 0.5557, 0.9031], ["Zr", 0.0702, 0.4412, 0.9161], ["La", 0.4245, 0.0843, 0.7332], ["O", 0.183, 0.3969, 0.6786], ["O", 0.4821, 0.486, 0.9151], ["O", 0.7434, 0.4543, 0.9501], ["O", 0.0194, 0.4467, 0.5941], ["O", 0.8323, 0.0661, 0.736], ["O", 0.3568, 0.3647, 0.9823], ["Zr", 0.0376, 0.7615, 0.7125], ["Zr", 0.3932, 0.3245, 0.9076], ["O", 0.7633, 0.4307, 0.5489], ["O", 0.0984, 0.8475, 0.866], ["O", 0.6226, 0.7543, 0.5554], ["O", 0.336, 0.3083, 0.7549], ["O", 0.5347, 0.2488, 0.9546], ["O", 0.6822, 0.0861, 0.5795], ["La", 0.6842, 0.8627, 0.9173], ["O", 0.0298, 0.2389, 0.7441], ["O", 0.8594, 0.4203, 0.7701], ["O", 0.1075, 0.9106, 0.6715], ["O", 0.877, 0.3732, 0.4559], ["O", 0.6173, 0.6395, 0.9788], ["O", 0.4323, 0.8944, 0.5911], ["O", 0.6402, 0.2048, 0.7843], ["O", 0.1375, 0.4192, 0.791], ["La", 0.7296, 0.642, 0.7514], ["O", 0.7465, 0.3001, 0.6191], ["O", 0.7273, 0.0575, 0.9542], ["O", 0.6876, 0.4256, 0.8602], ["O", 0.5528, 0.6985, 0.7067], ["O", 0.0114, 0.6791, 0.6508], ["O", 0.3472, 0.111, 0.8072], ["O", 0.4094, 0.4716, 0.6387], ["La", 0.5549, 0.2225, 0.6317], ["O", 0.5752, 0.7093, 0.8747], ["Zr", 0.3772, 0.7583, 0.7175], ["Zr", 0.5702, 0.3405, 0.8202], ["La", 0.1989, 0.9065, 0.7986], ["O", 0.7123, 0.2176, 0.4843], ["O", 0.2463, 0.3226, 0.5827], ["La", 0.7442, 0.2526, 0.9153], ["O", 0.3446, 0.5575, 0.7308], ["O", 0.8658, 0.8796, 0.9814], ["O", 0.3759, 0.8604, 0.4603], ["O", 0.2697, 0.2959, 0.4956], ["O", 0.8014, 0.7205, 0.4896], ["O", 0.1961, 0.0783, 0.7415], ["O", 0.8835, 0.6458, 0.8221], ["La", 0.5389, 0.6487, 0.6327], ["Zr", 0.8524, 0.7473, 0.6269], ["O", 0.7414, 0.5895, 0.6425], ["Zr", 0.7315, 0.2463, 0.548], ["Zr", 0.3986, 0.4017, 0.5405], ["O", 0.5264, 0.5492, 0.5547], ["O", 0.2032, 0.761, 0.741], ["O", 0.4506, 0.4529, 0.48], ["O", 0.3635, 0.216, 0.6701]]}, "definitions": "The barrier for holes is the channel's valence edge less the insulator's, and that for electrons is the insulator's conduction edge less the channel's. By our own rule, the glass's valence edge passes over one filled level for every 20 anions, which in oxides usually puts it 0.2 to 0.7 eV under the highest, and with nitrogen can put it further. Its conduction edge passes over up to as many empty levels that are spread over fewer than ten atoms.", "notes_on_the_results": {"why_null": "On silicon, melts by this potential put the conduction edges of Al₂O₃, AlN and ZrO₂ 0.9 to 1.7 eV below those from internal photoemission. Si₃Ge wasn't compared, but its faces are mostly silicon, so its barriers are left null too where the cations are mostly Al or mostly Zr."}, "run_times": ["r²SCAN and HSE06 on the channel's crystal in our DFT code (8 atoms): 120 s on 16 vCPUs (Intel Xeon).", "melt, quench and vibrations of the glass with PET-MAD, 6 runs (98 atoms): 708 to 824 s each on 4 vCPUs (Intel Xeon).", "r²SCAN relaxation of the glass in our DFT code, 6 runs (98 atoms): 171 to 575 s each on 16 vCPUs (AMD EPYC, Intel Xeon).", "levels of the glass in our DFT code, once with HSE06 and twice with dielectric-dependent PBE0, 6 runs (98 atoms): 228 to 655 s each on 16 vCPUs (AMD EPYC, Intel Xeon).", "melt and quench of the insulator on the channel with PET-MAD, 10 runs (216 atoms): 676 to 1,160 s each on 16 vCPUs (AMD EPYC, Intel Xeon).", "r²SCAN relaxation of the stack in our DFT code, 10 runs (216 atoms): 149 to 598 s each on 16 vCPUs (AMD EPYC, Intel Xeon)."]}